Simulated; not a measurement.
{"material": "amorphous Ca₀.₆Si₀.₄O₁.₂N₀.₁₃ on 4H-SiC", "family": "amorphous insulators on GaN and silicon carbide", "design": {"channel": "4H-SiC", "host": "Ca", "guest": "Si", "share": 0.4, "nitrogen": 0.1}, "what": "one cell of amorphous Ca₀.₆Si₀.₄O₁.₂N₀.₁₃", "formula": "Ca30N6O61Si20", "method": "Quenched from the melt with the learned potential PET-MAD, which also gave the vibrations, and relaxed with its cell in r²SCAN (our DFT code). The gap with vibrations is from one snapshot, so its difference from the gap at rest is noisy. A gap is at Γ. It passes over one filled level for every 20 anions, and up to as many empty ones that are spread over fewer than ten atoms. The optical permittivity is from r²SCAN in VASP.", "check_against_measurements": {"summary": "Barriers for holes were compared with 18 photoemission values from three groups, mostly of simple oxides on GaN. A change of insulator within one group's values was 0.63 eV off, against 1.03 eV for predicting no change, but among the metal oxides alone it was hardly better than predicting no change. Barriers for electrons failed the same check (1.6 eV off, no better than no change), and oxynitrides, the interface's own dipole and the other properties are unchecked.", "properties": {"barrier for holes": {"bar": "missed, with an error in a change of 0.63 eV, where 0.5 was allowed and predicting no change gives 1.03", "least_change_taken_as_resolved": "0.65 eV"}}, "failed": {"barrier for electrons": "an error in a change of 1.63 eV, against a bar of 0.50 and 1.60 for predicting no change"}}, "known_limit": "Against 12 measured cases on GaN and SiC, ten of this method's conduction edges were within about 0.8 eV, as often high as low. MgO's was about 3 eV too low, and that of an oxide of Al and Ti 1.5 eV too high. So a change in the barrier for electrons between insulators was no better than predicting none.", "caveats": ["By our own rule, a cell is partly crystallised if its cations' strongest Bragg peak is over half a perfect crystal's. Glassy ones have 0.15 to 0.4 of it, and some lie between.", "The hybrid's gaps of these glasses can miss those of real films by about 2 eV either way. Silica's is 9.9 eV against a measured 8.9 (Afanas'ev and Stesmans, 2000), and MgO's barriers on GaN are 2.3 eV for holes and 0.1 for electrons, against a measured 1.2 and 2.8 (Supardan and colleagues, 2019)."], "quench_ps": 13.8, "partly_crystallised": false, "density_g_cm3": 2.728, "optical_permittivity_zz": 2.813, "gap_ev": {"r2scan": 2.885, "hse06": 3.72, "dielectric_dependent_pbe0": 5.276, "dielectric_dependent_pbe0_with_vibrations": 5.002}, "cations": {"Ca": {"anions_around": 5.667, "median_bond_angstrom": 2.379}, "Si": {"anions_around": 4.0, "median_bond_angstrom": 1.642}}, "largest_force_left_ev_angstrom": 0.048, "structure_from_learned_potential": {"lattice_angstrom": [[11.993, 0.0, 0.0], [0.0, 11.993, 0.0], [0.0, 0.0, 11.993]], "sites_fractional": [["O", 0.6659, 0.7379, 0.1672], ["Ca", 0.5537, 0.7609, 0.799], ["O", 0.4123, 0.4514, 0.6587], ["O", 0.6634, 0.4038, 0.6329], ["Ca", 0.2027, 0.5821, 0.4454], ["O", 0.913, 0.6558, 0.8506], ["Ca", 0.024, 0.6115, 0.7005], ["Si", 0.4006, 0.5595, 0.9843], ["O", 0.9779, 0.1074, 0.3386], ["Ca", 0.0076, 0.7648, 0.3031], ["O", 0.3669, 0.1875, 0.6595], ["O", 0.122, 0.7604, 0.4817], ["N", 0.3661, 0.1968, 0.3608], ["Si", 0.0658, 0.0138, 0.3732], ["O", 0.5601, 0.9419, 0.9709], ["O", 0.0747, 0.2938, 0.6243], ["O", 0.1872, 0.2234, 0.1316], ["O", 0.0222, 0.1077, 0.0477], ["Ca", 0.7262, 0.879, 0.029], ["Ca", 0.2599, 0.0361, 0.6201], ["O", 0.0883, 0.2907, 0.9417], ["O", 0.5722, 0.2156, 0.756], ["O", 0.5743, 0.9576, 0.2576], ["O", 0.5119, 0.5396, 0.9124], ["O", 0.5719, 0.4355, 0.1755], ["Ca", 0.5555, 0.9426, 0.5269], ["Si", 0.6952, 0.5317, 0.6513], ["Si", 0.0837, 0.3824, 0.5204], ["Ca", 0.163, 0.4671, 0.9562], ["Ca", 0.2512, 0.3604, 0.6994], ["O", 0.5987, 0.1525, 0.5052], ["Ca", 0.749, 0.7795, 0.5187], ["O", 0.4, 0.616, 0.5083], ["Ca", 0.4017, 0.5246, 0.225], ["Si", 0.6975, 0.9786, 0.3075], ["O", 0.0024, 0.889, 0.8388], ["O", 0.0354, 0.5086, 0.5388], ["Ca", 0.3437, 0.2646, 0.0275], ["O", 0.4428, 0.07, 0.8396], ["Si", 0.1274, 0.5717, 0.2189], ["O", 0.2184, 0.3973, 0.4998], ["O", 0.1712, 0.85, 0.012], ["O", 0.4369, 0.648, 0.08], ["Si", 0.0388, 0.8418, 0.5508], ["O", 0.9904, 0.9377, 0.4665], ["Si", 0.7924, 0.6075, 0.8861], ["O", 0.3721, 0.9829, 0.4833], ["Ca", 0.9646, 0.162, 0.5357], ["N", 0.1594, 0.7341, 0.778], ["Ca", 0.1937, 0.2857, 0.32], ["Ca", 0.1795, 0.0151, 0.1336], ["O", 0.7099, 0.7148, 0.9062], ["O", 0.3438, 0.4511, 0.0432], ["O", 0.3846, 0.2919, 0.8457], ["N", 0.1766, 0.072, 0.4385], ["Ca", 0.9453, 0.0668, 0.8802], ["Ca", 0.8287, 0.8335, 0.772], ["O", 0.1089, 0.9156, 0.6452], ["O", 0.0857, 0.5725, 0.0884], ["O", 0.0196, 0.3261, 0.4155], ["O", 0.6119, 0.3083, 0.3563], ["O", 0.795, 0.527, 0.9934], ["Ca", 0.0235, 0.7423, 0.99], ["Si", 0.3134, 0.0685, 0.3862], ["O", 0.5704, 0.7539, 0.4645], ["N", 0.6517, 0.8787, 0.6903], ["O", 0.2158, 0.4776, 0.2631], ["Si", 0.2887, 0.7014, 0.8128], ["Si", 0.4398, 0.1905, 0.774], ["O", 0.7057, 0.1212, 0.299], ["Ca", 0.6276, 0.5805, 0.0673], ["Ca", 0.8751, 0.5324, 0.4201], ["Ca", 0.9042, 0.4937, 0.1401], ["O", 0.1, 0.9236, 0.2781], ["O", 0.7847, 0.9101, 0.225], ["O", 0.781, 0.5932, 0.5725], ["Si", 0.6802, 0.2014, 0.4108], ["O", 0.8215, 0.7178, 0.3435], ["O", 0.7416, 0.5301, 0.7826], ["Ca", 0.479, 0.8184, 0.1717], ["Si", 0.0656, 0.2342, 0.0652], ["Ca", 0.2686, 0.833, 0.3577], ["Si", 0.502, 0.6541, 0.4099], ["O", 0.8876, 0.7456, 0.1348], ["O", 0.2148, 0.9561, 0.8221], ["O", 0.9816, 0.3171, 0.1351], ["Si", 0.7854, 0.7676, 0.2236], ["O", 0.7947, 0.9735, 0.8956], ["N", 0.3408, 0.9848, 0.022], ["O", 0.3268, 0.9913, 0.2707], ["O", 0.415, 0.7042, 0.3147], ["O", 0.355, 0.804, 0.8774], ["O", 0.7701, 0.4441, 0.2836], ["O", 0.1793, 0.6892, 0.2625], ["Ca", 0.7236, 0.2307, 0.6444], ["Ca", 0.4533, 0.2874, 0.5005], ["Ca", 0.5469, 0.4042, 0.7943], ["Si", 0.4612, 0.0351, 0.9765], ["O", 0.5728, 0.6005, 0.6647], ["O", 0.8855, 0.1808, 0.7257], ["O", 0.9375, 0.7787, 0.6113], ["O", 0.719, 0.9468, 0.4334], ["N", 0.5574, 0.5306, 0.3731], ["O", 0.7985, 0.2352, 0.4646], ["O", 0.1145, 0.4667, 0.7802], ["Ca", 0.6446, 0.0266, 0.8081], ["Ca", 0.8907, 0.255, 0.288], ["O", 0.2962, 0.5985, 0.902], ["O", 0.0097, 0.5623, 0.2896], ["Ca", 0.987, 0.3304, 0.7854], ["Si", 0.6317, 0.4378, 0.2976], ["Ca", 0.4949, 0.1262, 0.2337], ["Si", 0.2721, 0.8992, 0.9391], ["Si", 0.4401, 0.5789, 0.6325], ["Si", 0.1177, 0.8681, 0.7757], ["O", 0.4903, 0.1479, 0.0457], ["O", 0.3791, 0.6705, 0.7146]]}, "structure_after_r2scan": {"lattice_angstrom": [[11.959, 0.375, -0.178], [0.375, 11.828, 0.013], [-0.178, 0.013, 12.167]], "sites_fractional": [["O", 0.665, 0.7369, 0.1718], ["Ca", 0.555, 0.7571, 0.7945], ["O", 0.4164, 0.4535, 0.6465], ["O", 0.6786, 0.3969, 0.6521], ["Ca", 0.1988, 0.5737, 0.4491], ["O", 0.9177, 0.6586, 0.8634], ["Ca", 0.0165, 0.6137, 0.6999], ["Si", 0.4014, 0.5584, 0.9811], ["O", 0.9716, 0.1101, 0.3294], ["Ca", 0.0074, 0.7631, 0.3102], ["O", 0.3634, 0.1884, 0.6571], ["O", 0.1193, 0.7577, 0.4855], ["N", 0.3678, 0.1835, 0.3571], ["Si", 0.0631, 0.0131, 0.3645], ["O", 0.5556, 0.9442, 0.975], ["O", 0.0879, 0.2834, 0.6245], ["O", 0.1877, 0.2115, 0.1396], ["O", 0.0226, 0.1192, 0.0359], ["Ca", 0.7208, 0.8777, 0.0364], ["Ca", 0.252, 0.0449, 0.6098], ["O", 0.1078, 0.3053, 0.9563], ["O", 0.5686, 0.2074, 0.7556], ["O", 0.5748, 0.9712, 0.247], ["O", 0.5154, 0.5327, 0.9151], ["O", 0.5744, 0.4431, 0.176], ["Ca", 0.5549, 0.947, 0.5298], ["Si", 0.7046, 0.5274, 0.6569], ["Si", 0.0895, 0.374, 0.5222], ["Ca", 0.1589, 0.4878, 0.9504], ["Ca", 0.2566, 0.3707, 0.6983], ["O", 0.6002, 0.1579, 0.5047], ["Ca", 0.7486, 0.7719, 0.5194], ["O", 0.3994, 0.6253, 0.5011], ["Ca", 0.401, 0.5353, 0.2204], ["Si", 0.6955, 0.9783, 0.308], ["O", 0.9987, 0.8896, 0.8335], ["O", 0.0444, 0.5053, 0.5439], ["Ca", 0.3182, 0.2682, 0.0152], ["O", 0.432, 0.0747, 0.8436], ["Si", 0.1335, 0.566, 0.2242], ["O", 0.2232, 0.3827, 0.4968], ["O", 0.1725, 0.8454, 0.007], ["O", 0.4323, 0.6515, 0.0731], ["Si", 0.0355, 0.8462, 0.5499], ["O", 0.9902, 0.9428, 0.4598], ["Si", 0.7976, 0.6106, 0.8931], ["O", 0.3698, 0.9753, 0.4849], ["Ca", 0.9692, 0.1602, 0.5326], ["N", 0.1607, 0.7358, 0.763], ["Ca", 0.191, 0.2783, 0.3176], ["Ca", 0.1796, 0.0096, 0.1347], ["O", 0.709, 0.7194, 0.9136], ["O", 0.3421, 0.4549, 0.04], ["O", 0.3818, 0.3008, 0.8387], ["N", 0.1759, 0.0703, 0.4243], ["Ca", 0.9352, 0.0652, 0.8823], ["Ca", 0.8259, 0.8348, 0.7752], ["O", 0.1011, 0.9254, 0.6421], ["O", 0.0872, 0.5785, 0.0962], ["O", 0.0146, 0.3267, 0.4212], ["O", 0.6127, 0.3089, 0.3493], ["O", 0.7994, 0.5251, 0.9957], ["Ca", 0.0185, 0.7535, 0.9996], ["Si", 0.3161, 0.0567, 0.3793], ["O", 0.569, 0.756, 0.4676], ["N", 0.6491, 0.8789, 0.6938], ["O", 0.2257, 0.4654, 0.2611], ["Si", 0.2915, 0.7023, 0.8026], ["Si", 0.4353, 0.192, 0.7724], ["O", 0.7093, 0.1199, 0.305], ["Ca", 0.6273, 0.5838, 0.0654], ["Ca", 0.8827, 0.523, 0.4227], ["Ca", 0.909, 0.5065, 0.1448], ["O", 0.0951, 0.9178, 0.2732], ["O", 0.7862, 0.9046, 0.2317], ["O", 0.7886, 0.5812, 0.5758], ["Si", 0.6821, 0.2024, 0.4139], ["O", 0.8242, 0.7094, 0.3479], ["O", 0.7514, 0.543, 0.7844], ["Ca", 0.4636, 0.8388, 0.1734], ["Si", 0.0691, 0.2404, 0.0689], ["Ca", 0.2694, 0.8226, 0.3693], ["Si", 0.5039, 0.6593, 0.4076], ["O", 0.8862, 0.7341, 0.1425], ["O", 0.2052, 0.9588, 0.8223], ["O", 0.9836, 0.3228, 0.1402], ["Si", 0.7845, 0.761, 0.229], ["O", 0.7896, 0.9711, 0.9044], ["N", 0.3355, 0.9815, 0.0201], ["O", 0.3247, 0.9698, 0.2717], ["O", 0.421, 0.7126, 0.3082], ["O", 0.3542, 0.8023, 0.8712], ["O", 0.7727, 0.4425, 0.2867], ["O", 0.185, 0.6802, 0.2737], ["Ca", 0.7265, 0.2163, 0.6487], ["Ca", 0.4382, 0.2833, 0.4985], ["Ca", 0.5473, 0.4015, 0.7919], ["Si", 0.4507, 0.0377, 0.9791], ["O", 0.577, 0.5975, 0.6584], ["O", 0.8977, 0.1776, 0.7262], ["O", 0.9353, 0.7871, 0.6087], ["O", 0.712, 0.94, 0.4321], ["N", 0.5618, 0.532, 0.3773], ["O", 0.7988, 0.2341, 0.4704], ["O", 0.1109, 0.4654, 0.7776], ["Ca", 0.6312, 0.0213, 0.8177], ["Ca", 0.8835, 0.2632, 0.2846], ["O", 0.3002, 0.5953, 0.8883], ["O", 0.0202, 0.5573, 0.2972], ["Ca", 0.0039, 0.3197, 0.7871], ["Si", 0.6341, 0.4409, 0.2979], ["Ca", 0.5069, 0.1545, 0.2309], ["Si", 0.2687, 0.8975, 0.936], ["Si", 0.4444, 0.5817, 0.6228], ["Si", 0.1134, 0.872, 0.77], ["O", 0.473, 0.152, 0.0472], ["O", 0.3838, 0.6725, 0.7079]]}, "run_times": ["r²SCAN and HSE06 on the channel's crystal in our DFT code (8 atoms): 8 s on 16 vCPUs (Intel Xeon).", "melt, quench and vibrations of the glass with PET-MAD, 6 runs (117 atoms): 2,469 to 2,604 s each on 4 vCPUs (AMD EPYC).", "r²SCAN relaxation of the glass in our DFT code, 6 runs (117 atoms): 435 to 761 s each on 16 vCPUs (Intel Xeon).", "levels of the glass in our DFT code, once with HSE06 and twice with dielectric-dependent PBE0, 6 runs (117 atoms): 276 to 743 s each on 16 vCPUs (AMD EPYC, Intel Xeon).", "melt and quench of the insulator on the channel with PET-MAD, 10 runs (289 atoms): 979 to 1,492 s each on 16 vCPUs (AMD EPYC, Intel Xeon).", "r²SCAN relaxation of the stack in our DFT code, 10 runs (385 atoms): 269 to 804 s each on 16 vCPUs (AMD EPYC, Intel Xeon)."]}